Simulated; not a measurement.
{"series": "In adatoms at steps of Ag", "what_changes": "the step", "about": "These values are gathered from the members' own records, and the series may have further members that aren't given here. A pair of members is compared in the methods that have both. The methods disagree on it if two put it in opposite orders, each by more than any stated margin, and it's otherwise too close to tell if one is within that margin. Signs are counted likewise. A percentage is null where the mean size is within the margin. Agreement between methods doesn't show that they're right.", "quantities": [{"quantity": "barrier for hopping along the step's foot, in eV", "methods_and_checks": ["Plane-wave PAW in the DFT code. Sites and paths were searched on a learned potential that was corrected to each member's first method, and were converged in every semilocal one, while any hybrid's values are single points. The steps lie only four to six rows apart, and wider terraces weren't tried. That, the slab's thinness and its k-mesh can each move a small value by a large part of itself. A barrier for hopping is the highest saddle on the lowest route that was found from the adatom's lowest site to a copy of it, less that site's energy. Against 5 measured barriers along steps, r²SCAN+rVV10's median error is 35% (0.27 eV), and against 10 measured Ehrlich–Schwoebel barriers it is 0.15 eV (120% of their mean size), with 0.68 eV the worst. PBEsol's are 39% and 136%, and RPBE's 30% and 98%. Always guessing the median measured value would err by 18% and 0.05 eV (44%), so both miss our marks. It was noticed afterwards that one measured descent probably counts from a trap at the step's brink. Counted so, r²SCAN+rVV10's median error falls to 0.10 eV (85%), which still misses. Real steps have kinks, at which descent can be easier."], "members": [{"member": "a B step (with a triangular microfacet) of Ag(111)", "r²SCAN+rVV10": 0.25, "PBEsol": 0.273, "RPBE": 0.159}, {"member": "a close-packed step of Ag(100)", "r²SCAN+rVV10": 0.228, "PBEsol": 0.244, "RPBE": 0.158}, {"member": "an A step (with a square microfacet) of Ag(111)", "r²SCAN+rVV10": 0.208, "PBEsol": 0.23, "RPBE": 0.147}], "agreement": {"margin": 0.02, "all methods": {"on_each_member's_sign": {"agree": 3, "disagree": 0}, "on_each_pair's_order": {"agree": 0, "disagree": 0, "too_close_to_tell": 3}}, "PBEsol against r²SCAN+rVV10": {"on_each_member's_sign": {"agree": 3, "disagree": 0}, "on_each_pair's_order": {"agree": 2, "disagree": 0, "too_close_to_tell": 1}, "mean_difference": 0.0203, "mean_absolute_difference_as_percent_of_the_mean_size": 8.9, "mean_absolute_difference_in_changes_between_members_as_percent_of_their_mean_size": 16.7}, "RPBE against r²SCAN+rVV10": {"on_each_member's_sign": {"agree": 3, "disagree": 0}, "on_each_pair's_order": {"agree": 0, "disagree": 0, "too_close_to_tell": 3}, "mean_difference": -0.074, "mean_absolute_difference_as_percent_of_the_mean_size": 32.4, "mean_absolute_difference_in_changes_between_members_as_percent_of_their_mean_size": 71.4}}}, {"quantity": "Ehrlich–Schwoebel barrier, by a hop, in eV", "methods_and_checks": ["Plane-wave PAW in the DFT code. Sites and paths were searched on a learned potential that was corrected to each member's first method, and were converged in every semilocal one, while any hybrid's values are single points. The steps lie only four to six rows apart, and wider terraces weren't tried. That, the slab's thinness and its k-mesh can each move a small value by a large part of itself. An Ehrlich–Schwoebel barrier is the descent's saddle less that of the terrace's hop. Against 5 measured barriers along steps, r²SCAN+rVV10's median error is 35% (0.27 eV), and against 10 measured Ehrlich–Schwoebel barriers it is 0.15 eV (120% of their mean size), with 0.68 eV the worst. PBEsol's are 39% and 136%, and RPBE's 30% and 98%. Always guessing the median measured value would err by 18% and 0.05 eV (44%), so both miss our marks. It was noticed afterwards that one measured descent probably counts from a trap at the step's brink. Counted so, r²SCAN+rVV10's median error falls to 0.10 eV (85%), which still misses. Real steps have kinks, at which descent can be easier."], "members": [{"member": "a B step (with a triangular microfacet) of Ag(111)", "r²SCAN+rVV10": 0.289, "PBEsol": 0.271, "RPBE": 0.187}, {"member": "a close-packed step of Ag(100)", "r²SCAN+rVV10": 0.236, "PBEsol": 0.213, "RPBE": 0.168}, {"member": "an A step (with a square microfacet) of Ag(111)", "r²SCAN+rVV10": 0.267, "PBEsol": 0.256, "RPBE": 0.179}], "agreement": {"margin": 0.02, "all methods": {"on_each_member's_sign": {"agree": 3, "disagree": 0}, "on_each_pair's_order": {"agree": 0, "disagree": 0, "too_close_to_tell": 3}}, "PBEsol against r²SCAN+rVV10": {"on_each_member's_sign": {"agree": 3, "disagree": 0}, "on_each_pair's_order": {"agree": 2, "disagree": 0, "too_close_to_tell": 1}, "mean_difference": -0.0173, "mean_absolute_difference_as_percent_of_the_mean_size": 6.6, "mean_absolute_difference_in_changes_between_members_as_percent_of_their_mean_size": 22.6}, "RPBE against r²SCAN+rVV10": {"on_each_member's_sign": {"agree": 3, "disagree": 0}, "on_each_pair's_order": {"agree": 0, "disagree": 0, "too_close_to_tell": 3}, "mean_difference": -0.086, "mean_absolute_difference_as_percent_of_the_mean_size": 32.6, "mean_absolute_difference_in_changes_between_members_as_percent_of_their_mean_size": 64.2}}}, {"quantity": "Ehrlich–Schwoebel barrier, by exchange, in eV", "methods_and_checks": ["Plane-wave PAW in the DFT code. Sites and paths were searched on a learned potential that was corrected to each member's first method, and were converged in every semilocal one, while any hybrid's values are single points. The steps lie only four to six rows apart, and wider terraces weren't tried. That, the slab's thinness and its k-mesh can each move a small value by a large part of itself. An Ehrlich–Schwoebel barrier is the descent's saddle less that of the terrace's hop. Against 5 measured barriers along steps, r²SCAN+rVV10's median error is 35% (0.27 eV), and against 10 measured Ehrlich–Schwoebel barriers it is 0.15 eV (120% of their mean size), with 0.68 eV the worst. PBEsol's are 39% and 136%, and RPBE's 30% and 98%. Always guessing the median measured value would err by 18% and 0.05 eV (44%), so both miss our marks. It was noticed afterwards that one measured descent probably counts from a trap at the step's brink. Counted so, r²SCAN+rVV10's median error falls to 0.10 eV (85%), which still misses. Real steps have kinks, at which descent can be easier."], "members": [{"member": "a B step (with a triangular microfacet) of Ag(111)", "r²SCAN+rVV10": 0.049, "PBEsol": 0.052, "RPBE": 0.063}, {"member": "a close-packed step of Ag(100)", "r²SCAN+rVV10": 0.072, "PBEsol": 0.101, "RPBE": 0.103}, {"member": "an A step (with a square microfacet) of Ag(111)", "r²SCAN+rVV10": 0.175, "PBEsol": 0.199, "RPBE": 0.165}], "agreement": {"margin": 0.02, "all methods": {"on_each_member's_sign": {"agree": 3, "disagree": 0}, "on_each_pair's_order": {"agree": 3, "disagree": 0}}, "PBEsol against r²SCAN+rVV10": {"on_each_member's_sign": {"agree": 3, "disagree": 0}, "on_each_pair's_order": {"agree": 3, "disagree": 0}, "mean_difference": 0.0187, "mean_absolute_difference_as_percent_of_the_mean_size": 18.9, "mean_absolute_difference_in_changes_between_members_as_percent_of_their_mean_size": 20.6}, "RPBE against r²SCAN+rVV10": {"on_each_member's_sign": {"agree": 3, "disagree": 0}, "on_each_pair's_order": {"agree": 3, "disagree": 0}, "mean_difference": 0.0117, "mean_absolute_difference_as_percent_of_the_mean_size": 18.6, "mean_absolute_difference_in_changes_between_members_as_percent_of_their_mean_size": 32.5}}}, {"quantity": "energy at the step's foot, from the terrace, in eV", "methods_and_checks": ["Plane-wave PAW in the DFT code. Sites and paths were searched on a learned potential that was corrected to each member's first method, and were converged in every semilocal one, while any hybrid's values are single points. The steps lie only four to six rows apart, and wider terraces weren't tried. That, the slab's thinness and its k-mesh can each move a small value by a large part of itself. It is negative where the step's foot binds the adatom more strongly than the terrace does. It wasn't checked against measurements."], "members": [{"member": "a B step (with a triangular microfacet) of Ag(111)", "r²SCAN+rVV10": -0.582, "PBEsol": -0.596, "RPBE": -0.358}, {"member": "a close-packed step of Ag(100)", "r²SCAN+rVV10": -0.313, "PBEsol": -0.312, "RPBE": -0.189}, {"member": "an A step (with a square microfacet) of Ag(111)", "r²SCAN+rVV10": -0.579, "PBEsol": -0.571, "RPBE": -0.372}], "agreement": {"margin": 0.02, "all methods": {"on_each_member's_sign": {"agree": 3, "disagree": 0}, "on_each_pair's_order": {"agree": 2, "disagree": 0, "too_close_to_tell": 1}}, "PBEsol against r²SCAN+rVV10": {"on_each_member's_sign": {"agree": 3, "disagree": 0}, "on_each_pair's_order": {"agree": 2, "disagree": 0, "too_close_to_tell": 1}, "mean_difference": -0.00167, "mean_absolute_difference_as_percent_of_the_mean_size": 1.6, "mean_absolute_difference_in_changes_between_members_as_percent_of_their_mean_size": 8.2}, "RPBE against r²SCAN+rVV10": {"on_each_member's_sign": {"agree": 3, "disagree": 0}, "on_each_pair's_order": {"agree": 2, "disagree": 0, "too_close_to_tell": 1}, "mean_difference": 0.185, "mean_absolute_difference_as_percent_of_the_mean_size": 37.7, "mean_absolute_difference_in_changes_between_members_as_percent_of_their_mean_size": 37.2}}}, {"quantity": "adsorption energy at the step's foot, in eV", "methods_and_checks": ["Plane-wave PAW in the DFT code. Sites and paths were searched on a learned potential that was corrected to each member's first method, and were converged in every semilocal one, while any hybrid's values are single points. The steps lie only four to six rows apart, and wider terraces weren't tried. That, the slab's thinness and its k-mesh can each move a small value by a large part of itself. An adsorption energy is from the clean slab and the free atom, and is negative where the atom binds. Against 26 measured adsorption energies of metal atoms, nearly all on metals, r²SCAN+rVV10's median error is 26% (0.53 eV; always guessing the measured median gives 15%), and it binds too strongly in 21. That misses our mark of 10%."], "members": [{"member": "a B step (with a triangular microfacet) of Ag(111)", "r²SCAN+rVV10": -3.134, "PBEsol": -3.206, "RPBE": -2.199}, {"member": "a close-packed step of Ag(100)", "r²SCAN+rVV10": -3.045, "PBEsol": -3.125, "RPBE": -2.115}, {"member": "an A step (with a square microfacet) of Ag(111)", "r²SCAN+rVV10": -3.104, "PBEsol": -3.17, "RPBE": -2.175}], "agreement": {"margin": 0.02, "all methods": {"on_each_member's_sign": {"agree": 3, "disagree": 0}, "on_each_pair's_order": {"agree": 3, "disagree": 0}}, "PBEsol against r²SCAN+rVV10": {"on_each_member's_sign": {"agree": 3, "disagree": 0}, "on_each_pair's_order": {"agree": 3, "disagree": 0}, "mean_difference": -0.0727, "mean_absolute_difference_as_percent_of_the_mean_size": 2.3, "mean_absolute_difference_in_changes_between_members_as_percent_of_their_mean_size": 15.7}, "RPBE against r²SCAN+rVV10": {"on_each_member's_sign": {"agree": 3, "disagree": 0}, "on_each_pair's_order": {"agree": 3, "disagree": 0}, "mean_difference": 0.931, "mean_absolute_difference_as_percent_of_the_mean_size": 30.1, "mean_absolute_difference_in_changes_between_members_as_percent_of_their_mean_size": 6.7}}}]}